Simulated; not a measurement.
{"formula": "CeRhIn5", "space_group": "P4/mmm", "property": "the elastic constants, and the bulk, shear and Young's moduli", "method": {"name": "small strains, starting from the crystal as relaxed in BEEF-vdW", "program": "VASP 6.6.1", "run_in": "BEEF-vdW", "as_run": ["VASP strained the relaxed crystal, in BEEF-vdW."], "in_general": "The cell is strained slightly along each independent direction, its atoms are relaxed, and the elastic constants are read from the stresses, in the ground state's own method and magnetic order. The moduli are Hill's means for a dense polycrystal at 0 K. They say how a perfect crystal gives at first, and nothing of when it yields or breaks. Our DFT code, VASP or ABINIT gives the forces and stresses, and our own scripts fit the constants to them. Outside our DFT code they also relax the atoms, and they correct VASP's stress for its cutoff."}, "notes": ["VASP strained the relaxed crystal, in BEEF-vdW."], "structure": {"cell": {"a": 4.758, "c": 7.648}, "sites": [["Ce", "1a", 0, 0, 0], ["Rh", "1b", 0, 0, 0.5], ["In", "1c", 0.5, 0.5, 0], ["In", "4i", 0, 0.5, 0.3039]], "relaxed_in": "BEEF-vdW", "starting_structure": "a calculated one from the Materials Project"}, "values": {"bulk_modulus_in_GPa": null, "shear_modulus_in_GPa": null, "Young's_modulus_in_GPa": null}, "notes_on_the_results": {"notes": ["Stiffness: no result. A strained cell's calculation didn't finish."]}, "run_times": {"this_calculation": ["The learned potential PET-OMat, finite-difference Hessian to precondition DFT's relaxation, 4 runs (14 atoms): 11 to 12 s each on 4 vCPUs (AMD EPYC), summing to 46 s.", "VASP, BEEF-vdW relaxation in a fixed cell for the elastic constants, 3 runs (14 atoms, 9×9×9 k-mesh, spin-polarised): from 3.7 h to 9.6 h (both of those: 3 steps) on 16 vCPUs (AMD EPYC), summing to 18 h.", "VASP, BEEF-vdW relaxation in a fixed cell for the elastic constants, unfinished (14 atoms, 9×9×9 k-mesh, spin-polarised): 15 h on 16 vCPUs (AMD EPYC).", "Together these used 532 vCPU-hours."]}}